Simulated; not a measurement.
{"formula": "PtGeSe", "space_group": "Pca2_1", "property": "point defect", "of": {"defect": "Cl on Se's site"}, "method": {"name": "r²SCAN supercell at one k-point, searched from several starting structures in PBEsol, corrected for its size, and set against HSE06's band edges", "program": "VASP 6.6.1, with our DFT code for the band edges and the permittivity, and pydefect 0.10.1 for the correction", "known_error": "Twenty donors' levels were 0.15 eV from measured ones on average, but the seven deeper than 0.1 eV were 0.4 off and the worst 1.4; formation energies were 0.5 eV off for Schottky and Frenkel pairs, nearly all in halides, and a like calculation of neutral oxygen vacancies was 0.8 eV off."}, "notes": ["Charges from +1 to −1 were calculated, in a supercell of 48 atoms whose images lie 10.5 Å apart. There, at one mean-value k-point, away from Γ, VASP relaxed eight defect structures with PBEsol, and then, with r²SCAN, the best at each charge that the defect held. A relaxation stops, often at its first step in the second functional, once it is predicted to gain under 4 meV more in the first or 8 meV in the second, and that gain is counted. One that runs out of steps may have up to 50 meV left. The size correction (after Kumagai and Oba) uses a static permittivity of 23 to 26 by axis.", "Only the nearest neighbours are listed, so longer bonds may be left out."], "caution": "Some of these results are doubtful; see the notes after them.", "structure": {"cell": {"a": 6.054, "b": 6.111, "c": 6.025}, "sites": [["Pt", "4a", -0.0095, 0.2605, 0], ["Ge", "4a", 0.1177, 0.6253, 0.1212], ["Se", "4a", 0.1166, 0.1368, 0.3886]], "relaxed_in": "r²SCAN", "starting_structure": "a measured one from the Crystallography Open Database"}, "values": {"host_band_gap_eV": 0.85, "stable_charges": [1, 0], "further_charges_may_be_stable": true, "transition_levels": [{"charges": "+1/0", "above_valence_band_eV": 0.85, "below_conduction_band_eV": 0.01, "kind": "shallow donor"}], "formation_energy_with_fermi_level_at_valence_band_top_eV": {"+1": -0.07, "0": 0.78}, "formation_energy_with_fermi_level_in_mid_gap_eV": 0.36, "growth_for_these_energies": {"favours_the_defect": "most", "chemical_potentials_from_elements_at_0_K_eV": {"Cl": -1.22, "Se": -0.91}, "in_equilibrium_with": ["solid PtGe from the Materials Project", "solid GeCl₄ from the Materials Project", "solid Pt₂Ge (structure by analogy)"]}}, "ground_state": {"method": "r²SCAN", "program": "our DFT code", "energy_above_hull_meV_per_atom": 0, "magnetic_order": "none"}, "notes_on_the_results": {"notes": ["Aligned by the mean electrostatic potential, HSE06's valence-band top lies 0.16 eV below r²SCAN's, and its conduction-band bottom 0.08 eV above r²SCAN's, whose gap is 0.61 eV with the supercell's settings. These values leave out spin–orbit coupling, which hardly changes the ground state's gap. Unless it is said below, a deep level stays put while those edges move, so its depth changes by that edge's shift.", "The level (+1/0) is shallow: no deeper state of its electron was found by a search that began in PBEsol, and a hydrogen-like model with a calculated band mass of 0.19 free-electron masses binds it by under 0.01 eV.", "At a charge of +1, it has 1 Ge at 2.56 Å and 3 Pt at 2.60 to 2.65 Å, where Se had 1 Ge at 2.47 Å and 3 Pt at 2.58 to 2.60 Å.", "This method can miss carriers that trap themselves on low-spin Co in its oxides, so it may miss one on Pt here, and a shallow level may in truth be deep. At a charge of −1 the extra electrons spread widely from each of the search's usual starting structures that settled in PBEsol, whose conduction band lies too low. So four distorted starting structures were relaxed again at a k-point where that band lies 0.17 eV higher. None gave a settled structure with those electrons localised in the gap. A DX centre isn't ruled out.", "Cl₂ is taken as no richer than at 1000 K and 1 bar, and all else is at 0 K. With the Fermi level less than 0.07 eV above the valence-band top its energy is below zero, so it would form until it had pushed the Fermi level back.", "The remaining notes are on the crystal's structure and ground state.", "At its size, the gap in r²SCAN is typically 20 to 40% too narrow, by our tests, and can be under half the real one."]}, "run_times": {"this_property": ["Our DFT code, HSE06 single point with band energies (12 atoms, 5×5×5 k-mesh, bands at 6 k-points): 4.4 min on 16 vCPUs (AMD EPYC).", "Our DFT code, HSE06 single point (12 atoms, 5×5×5 k-mesh): 2.8 min on 16 vCPUs (AMD EPYC).", "Our DFT code, r²SCAN single point with band energies (12 atoms, 5×5×5 k-mesh, bands at 4 k-points): 18 s on 4 vCPUs (AMD EPYC).", "Our DFT code, r²SCAN DFPT Γ-point phonons, permittivity and Born charges with their ground state (12 atoms, 96 k-points, 8×8×8 k-mesh for the density and further k-points of its own for the field's response): 3.2 min on 16 vCPUs (AMD EPYC).", "pydefect, finite-size charge corrections, 7 runs: 2 s each on 4 vCPUs (AMD EPYC), summing to 14 s.", "Its runs, timed or not, include those on the perfect crystal, and any on an element, but not those behind its hull of competing phases."]}}